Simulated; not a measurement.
{"material": "In₀.₃₁₂₅Al₀.₆₈₇₅Sb/MgSe₀.₃₁₂₅Te₀.₆₈₇₅ on Zn₀.₅₆₂₅Cd₀.₄₃₇₅Te(110)", "family": "junctions between semiconductors of different families", "design": {"substrate": "Zn0.5625Cd0.4375Te", "face": "110", "first": "In0.3125Al0.6875Sb", "second": "MgSe0.3125Te0.6875"}, "junction": "In₀.₃₁₂₅Al₀.₆₈₇₅Sb/MgSe₀.₃₁₂₅Te₀.₆₈₇₅ on Zn₀.₅₆₂₅Cd₀.₄₃₇₅Te(110)", "substrate": "Zn0.5625Cd0.4375Te", "face": "110", "method": "VASP. Each layer is strained to the substrate's lattice and relaxed in r²SCAN+rVV10. Its band edges are HSE06's, plus the shift that spin–orbit coupling gives the valence edge in r²SCAN. A superlattice of the two, relaxed in r²SCAN, lines them up. An alloy's conduction edge is the centre of its lowest unfolded valley. Its valence edge comes from the centre of its cell's three top levels, split again by the standard three-band formula, with its parents' calculated splitting under this strain and the cell's own strength of spin–orbit coupling.", "check_against_measurements": {"summary": "Against 14 measured junctions between families, the barrier for holes missed by 0.38 eV on average and by up to 0.75. Ten have germanium or its tin alloy as one side, six of them from one laboratory, and all ten steps came out too large in size. Only two join a III–V to a II–VI, and both came out about 0.2 eV too small. The other two, with silicon and copper chloride, came out 0.6 eV too small, and silicon-rich layers were left out of these rules after that was seen. Ten were measured on (001), where the offset depends on the interface's make-up, and all were calculated on (110). Barriers for electrons missed by 0.34 on average, their changes were no better than predicting none, and the gaps weren't scored.", "properties": {"barrier for holes": {"bar": "missed, with values 0.38 eV off on average against a bar of 0.34, though its error in a change is 0.17 where predicting no change has 0.49", "least_change_taken_as_resolved": "0.65 eV"}}, "failed": {"barrier for electrons": "an error in a change of 0.34 eV, against a bar of 0.17 and 0.33 for predicting no change"}}, "limits": "The atoms are at rest and the interfaces abrupt. Each layer is taken as coherent and uniform, whether or not it could be grown so. This method's gaps are mostly too small, by up to about 0.3 eV in cubic III–V compounds, 0.5 in cubic II–VI ones and 0.9 in ZnO, so it can close a narrow gap that is really open. Real interfaces between families mix and dope each other, which is left out. Against the centre of the top levels in cells of 256 atoms, in r²SCAN without spin–orbit coupling, an alloy's valence edge was mostly within 0.04 eV, but up to 0.12 too low in alloys of very unlike anions, whose highest, partly localised level lay up to 0.18 above it. The small cell also mixes the valleys, so the conduction edge can lie 0.3 eV above the cell's lowest level, and is then uncertain by about 0.1.", "definition": "A barrier is the step in energy that a carrier meets in passing from the first layer into the second, as the mean of the superlattice's two interfaces. For electrons it is the second layer's conduction edge less the first's, and for holes the first layer's valence edge less the second's.", "barriers_eV": {"HSE06": {"electrons": -0.042, "holes": 1.52}, "HSE06 with spin–orbit coupling": {"electrons": -0.042, "holes": 1.502}}, "alignment_as_calculated": "of type II, with electrons in the second layer and holes in the first, whose edges lie 1.30 eV apart, though its smaller barrier is near enough to zero for the method's error to change the type", "first_layer": {"material": "In0.3125Al0.6875Sb", "cell": "one special quasirandom structure of 32 atoms", "unstrained_a_by_Vegards_law_A": 6.278, "mean_strain_in_plane_percent": 0.03, "strain_along_growth_axis_percent": -0.13, "mean_tensile_stress_in_plane_GPa": 0.1, "mean_bond_lengths_A": {"Al–Sb": 2.682, "In–Sb": 2.802}, "band_gap_eV": {"HSE06": 1.548, "HSE06 with spin–orbit coupling": 1.338}, "HSE06_valleys_above_conduction_edge_eV": {"Γ": [0.0], "L": [0.02, 0.01, 0.02, 0.02], "Δ": [0.14, 0.14, 0.1], "X": [0.21, 0.2, 0.15]}, "splitting_of_top_two_valence_bands_from_its_parents_under_this_strain_eV": 0.002, "small_cells_own_highest_level_above_the_valence_edge_eV": 0.018, "structure_before_relaxing": {"cell_A": [[8.881, 0.0, 0.0], [0.0, 12.56, 0.0], [0.0, 0.0, 8.877]], "symbols": ["In", "Sb", "Al", "Sb", "In", "Sb", "In", "Sb", "Al", "Sb", "In", "Sb", "Al", "Sb", "Al", "Sb", "In", "Sb", "Al", "Sb", "Al", "Sb", "Al", "Sb", "Al", "Sb", "Al", "Sb", "Al", "Sb", "Al", "Sb"], "positions_A": [[0.0, 0.0, 1.11], [0.0, 1.57, 3.329], [2.22, 3.14, 3.329], [2.22, 4.71, 1.11], [0.0, 0.0, 5.548], [0.0, 1.57, 7.767], [2.22, 3.14, 7.767], [2.22, 4.71, 5.548], [0.0, 6.28, 1.11], [0.0, 7.85, 3.329], [2.22, 9.42, 3.329], [2.22, 10.99, 1.11], [0.0, 6.28, 5.548], [0.0, 7.85, 7.767], [2.22, 9.42, 7.767], [2.22, 10.99, 5.548], [4.441, 0.0, 1.11], [4.441, 1.57, 3.329], [6.661, 3.14, 3.329], [6.661, 4.71, 1.11], [4.441, 0.0, 5.548], [4.441, 1.57, 7.767], [6.661, 3.14, 7.767], [6.661, 4.71, 5.548], [4.441, 6.28, 1.11], [4.441, 7.85, 3.329], [6.661, 9.42, 3.329], [6.661, 10.99, 1.11], [4.441, 6.28, 5.548], [4.441, 7.85, 7.767], [6.661, 9.42, 7.767], [6.661, 10.99, 5.548]]}, "structure_after_relaxing": {"cell_A": [[8.881, 0.0, 0.0], [0.0, 12.56, 0.0], [0.0, 0.0, 8.867]], "symbols": ["In", "Sb", "Al", "Sb", "In", "Sb", "In", "Sb", "Al", "Sb", "In", "Sb", "Al", "Sb", "Al", "Sb", "In", "Sb", "Al", "Sb", "Al", "Sb", "Al", "Sb", "Al", "Sb", "Al", "Sb", "Al", "Sb", "Al", "Sb"], "positions_A": [[-0.034, -0.001, 1.117], [0.002, 1.723, 3.327], [2.238, 3.204, 3.338], [2.229, 4.806, 1.192], [-0.029, -0.007, 5.535], [-0.093, 1.667, 7.758], [2.24, 3.206, 7.747], [2.221, 4.827, 5.458], [-0.028, 6.279, 1.105], [-0.092, 7.776, 3.334], [2.232, 9.358, 3.343], [2.22, 10.916, 1.023], [-0.027, 6.281, 5.544], [0.0, 7.828, 7.746], [2.233, 9.356, 7.74], [2.305, 10.993, 5.626], [4.472, 0.004, 1.115], [4.442, 1.646, 3.409], [6.646, 3.2, 3.338], [6.648, 4.713, 1.1], [4.472, -0.001, 5.537], [4.537, 1.589, 7.674], [6.643, 3.206, 7.746], [6.66, 4.733, 5.551], [4.465, 6.277, 1.105], [4.534, 7.755, 3.325], [6.648, 9.356, 3.341], [6.658, 10.817, 1.117], [4.467, 6.279, 5.545], [4.44, 7.808, 7.757], [6.648, 9.35, 7.742], [6.577, 10.895, 5.532]]}}, "second_layer": {"material": "MgSe0.3125Te0.6875", "cell": "one special quasirandom structure of 32 atoms", "unstrained_a_by_Vegards_law_A": 6.29, "mean_strain_in_plane_percent": -0.16, "strain_along_growth_axis_percent": 0.06, "mean_tensile_stress_in_plane_GPa": -0.0, "mean_bond_lengths_A": {"Mg–Se": 2.605, "Mg–Te": 2.778}, "band_gap_eV": {"HSE06": 3.026, "HSE06 with spin–orbit coupling": 2.797}, "HSE06_valleys_above_conduction_edge_eV": {"Γ": [0.0], "X": [0.49, 0.49, 0.48], "Δ": [0.65, 0.65, 0.64], "L": [1.11, 1.11, 1.1, 1.11]}, "splitting_of_top_two_valence_bands_from_its_parents_under_this_strain_eV": 0.012, "small_cells_own_highest_level_above_the_valence_edge_eV": 0.023, "structure_before_relaxing": {"cell_A": [[8.881, 0.0, 0.0], [0.0, 12.56, 0.0], [0.0, 0.0, 8.904]], "symbols": ["Mg", "Se", "Mg", "Se", "Mg", "Te", "Mg", "Te", "Mg", "Te", "Mg", "Te", "Mg", "Te", "Mg", "Te", "Mg", "Te", "Mg", "Se", "Mg", "Te", "Mg", "Se", "Mg", "Se", "Mg", "Te", "Mg", "Te", "Mg", "Te"], "positions_A": [[0.0, 0.0, 1.113], [0.0, 1.57, 3.339], [2.22, 3.14, 3.339], [2.22, 4.71, 1.113], [0.0, 0.0, 5.565], [0.0, 1.57, 7.791], [2.22, 3.14, 7.791], [2.22, 4.71, 5.565], [0.0, 6.28, 1.113], [0.0, 7.85, 3.339], [2.22, 9.42, 3.339], [2.22, 10.99, 1.113], [0.0, 6.28, 5.565], [0.0, 7.85, 7.791], [2.22, 9.42, 7.791], [2.22, 10.99, 5.565], [4.441, 0.0, 1.113], [4.441, 1.57, 3.339], [6.661, 3.14, 3.339], [6.661, 4.71, 1.113], [4.441, 0.0, 5.565], [4.441, 1.57, 7.791], [6.661, 3.14, 7.791], [6.661, 4.71, 5.565], [4.441, 6.28, 1.113], [4.441, 7.85, 3.339], [6.661, 9.42, 3.339], [6.661, 10.99, 1.113], [4.441, 6.28, 5.565], [4.441, 7.85, 7.791], [6.661, 9.42, 7.791], [6.661, 10.99, 5.565]]}, "structure_after_relaxing": {"cell_A": [[8.881, 0.0, 0.0], [0.0, 12.56, 0.0], [0.0, 0.0, 8.9]], "symbols": ["Mg", "Se", "Mg", "Se", "Mg", "Te", "Mg", "Te", "Mg", "Te", "Mg", "Te", "Mg", "Te", "Mg", "Te", "Mg", "Te", "Mg", "Se", "Mg", "Te", "Mg", "Se", "Mg", "Se", "Mg", "Te", "Mg", "Te", "Mg", "Te"], "positions_A": [[-0.02, 0.135, 1.236], [-0.04, 1.69, 3.315], [2.089, 3.164, 3.216], [2.229, 4.736, 1.162], [0.014, 0.145, 5.422], [-0.02, 1.669, 7.796], [2.234, 3.285, 7.922], [2.233, 4.701, 5.524], [-0.01, 6.081, 1.136], [-0.019, 7.767, 3.319], [2.351, 9.242, 3.342], [2.197, 10.983, 1.162], [-0.124, 6.146, 5.541], [-0.016, 7.721, 7.806], [2.2, 9.386, 7.787], [2.224, 10.991, 5.516], [4.453, 0.031, 1.13], [4.45, 1.699, 3.32], [6.753, 3.26, 3.326], [6.659, 4.714, 1.161], [4.463, 0.072, 5.554], [4.476, 1.68, 7.813], [6.661, 3.384, 7.812], [6.641, 4.684, 5.524], [4.462, 6.146, 1.224], [4.461, 7.722, 3.303], [6.529, 9.278, 3.323], [6.679, 10.984, 1.155], [4.558, 6.24, 5.428], [4.449, 7.727, 7.802], [6.672, 9.393, 7.806], [6.688, 10.985, 5.522]]}}, "superlattice_before_relaxing": {"cell_A": [[8.881, 0.0, 0.0], [0.0, 12.56, 0.0], [0.0, 0.0, 35.534]], "symbols": ["In", "Sb", "Al", "Sb", "In", "Sb", "In", "Sb", "Al", "Sb", "In", "Sb", "Al", "Sb", "Al", "Sb", "In", "Sb", "Al", "Sb", "Al", "Sb", "Al", "Sb", "Al", "Sb", "Al", "Sb", "Al", "Sb", "Al", "Sb", "In", "Sb", "Al", "Sb", "In", "Sb", "In", "Sb", "Al", "Sb", "In", "Sb", "Al", "Sb", "Al", "Sb", "In", "Sb", "Al", "Sb", "Al", "Sb", "Al", "Sb", "Al", "Sb", "Al", "Sb", "Al", "Sb", "Al", "Sb", "Mg", "Se", "Mg", "Se", "Mg", "Te", "Mg", "Te", "Mg", "Te", "Mg", "Te", "Mg", "Te", "Mg", "Te", "Mg", "Te", "Mg", "Se", "Mg", "Te", "Mg", "Se", "Mg", "Se", "Mg", "Te", "Mg", "Te", "Mg", "Te", "Mg", "Se", "Mg", "Se", "Mg", "Te", "Mg", "Te", "Mg", "Te", "Mg", "Te", "Mg", "Te", "Mg", "Te", "Mg", "Te", "Mg", "Se", "Mg", "Te", "Mg", "Se", "Mg", "Se", "Mg", "Te", "Mg", "Te", "Mg", "Te"], "positions_A": [[8.848, 12.559, 1.117], [0.002, 1.723, 3.327], [2.238, 3.204, 3.338], [2.229, 4.806, 1.192], [8.852, 12.553, 5.535], [8.788, 1.667, 7.758], [2.24, 3.206, 7.747], [2.221, 4.827, 5.458], [8.853, 6.279, 1.105], [8.789, 7.776, 3.334], [2.232, 9.358, 3.343], [2.22, 10.916, 1.023], [8.854, 6.281, 5.544], [0.0, 7.828, 7.746], [2.233, 9.356, 7.74], [2.305, 10.993, 5.626], [4.472, 0.004, 1.115], [4.442, 1.646, 3.409], [6.646, 3.2, 3.338], [6.648, 4.713, 1.1], [4.472, 12.559, 5.537], [4.537, 1.589, 7.674], [6.643, 3.206, 7.746], [6.66, 4.733, 5.551], [4.465, 6.277, 1.105], [4.534, 7.755, 3.325], [6.648, 9.356, 3.341], [6.658, 10.817, 1.117], [4.467, 6.279, 5.545], [4.44, 7.808, 7.757], [6.648, 9.35, 7.742], [6.577, 10.895, 5.532], [8.848, 12.559, 9.984], [0.002, 1.723, 12.194], [2.238, 3.204, 12.205], [2.229, 4.806, 10.058], [8.852, 12.553, 14.402], [8.788, 1.667, 16.625], [2.24, 3.206, 16.613], [2.221, 4.827, 14.324], [8.853, 6.279, 9.971], [8.789, 7.776, 12.201], [2.232, 9.358, 12.209], [2.22, 10.916, 9.889], [8.854, 6.281, 14.411], [0.0, 7.828, 16.613], [2.233, 9.356, 16.606], [2.305, 10.993, 14.493], [4.472, 0.004, 9.982], [4.442, 1.646, 12.276], [6.646, 3.2, 12.205], [6.648, 4.713, 9.966], [4.472, 12.559, 14.404], [4.537, 1.589, 16.541], [6.643, 3.206, 16.613], [6.66, 4.733, 14.418], [4.465, 6.277, 9.971], [4.534, 7.755, 12.192], [6.648, 9.356, 12.208], [6.658, 10.817, 9.983], [4.467, 6.279, 14.411], [4.44, 7.808, 16.624], [6.648, 9.35, 16.608], [6.577, 10.895, 14.399], [8.861, 0.135, 18.97], [8.841, 1.69, 21.049], [2.089, 3.164, 20.949], [2.229, 4.736, 18.895], [0.014, 0.145, 23.156], [8.862, 1.669, 25.53], [2.234, 3.285, 25.656], [2.233, 4.701, 23.258], [8.872, 6.081, 18.869], [8.862, 7.767, 21.053], [2.351, 9.242, 21.075], [2.197, 10.983, 18.895], [8.757, 6.146, 23.274], [8.865, 7.721, 25.539], [2.2, 9.386, 25.521], [2.224, 10.991, 23.249], [4.453, 0.031, 18.864], [4.45, 1.699, 21.053], [6.753, 3.26, 21.059], [6.659, 4.714, 18.895], [4.463, 0.072, 23.287], [4.476, 1.68, 25.546], [6.661, 3.384, 25.545], [6.641, 4.684, 23.257], [4.462, 6.146, 18.957], [4.461, 7.722, 21.037], [6.529, 9.278, 21.056], [6.679, 10.984, 18.889], [4.558, 6.24, 23.162], [4.449, 7.727, 25.535], [6.672, 9.393, 25.539], [6.688, 10.985, 23.256], [8.861, 0.135, 27.87], [8.841, 1.69, 29.949], [2.089, 3.164, 29.849], [2.229, 4.736, 27.795], [0.014, 0.145, 32.056], [8.862, 1.669, 34.43], [2.234, 3.285, 34.556], [2.233, 4.701, 32.158], [8.872, 6.081, 27.77], [8.862, 7.767, 29.953], [2.351, 9.242, 29.976], [2.197, 10.983, 27.795], [8.757, 6.146, 32.175], [8.865, 7.721, 34.44], [2.2, 9.386, 34.421], [2.224, 10.991, 32.15], [4.453, 0.031, 27.764], [4.45, 1.699, 29.954], [6.753, 3.26, 29.96], [6.659, 4.714, 27.795], [4.463, 0.072, 32.187], [4.476, 1.68, 34.446], [6.661, 3.384, 34.445], [6.641, 4.684, 32.158], [4.462, 6.146, 27.858], [4.461, 7.722, 29.937], [6.529, 9.278, 29.957], [6.679, 10.984, 27.789], [4.558, 6.24, 32.062], [4.449, 7.727, 34.436], [6.672, 9.393, 34.44], [6.688, 10.985, 32.156]]}, "superlattice_after_relaxing": {"cell_A": [[8.881, 0.0, 0.0], [0.0, 12.56, 0.0], [0.0, 0.0, 35.534]], "symbols": ["In", "Sb", "Al", "Sb", "In", "Sb", "In", "Sb", "Al", "Sb", "In", "Sb", "Al", "Sb", "Al", "Sb", "In", "Sb", "Al", "Sb", "Al", "Sb", "Al", "Sb", "Al", "Sb", "Al", "Sb", "Al", "Sb", "Al", "Sb", "In", "Sb", "Al", "Sb", "In", "Sb", "In", "Sb", "Al", "Sb", "In", "Sb", "Al", "Sb", "Al", "Sb", "In", "Sb", "Al", "Sb", "Al", "Sb", "Al", "Sb", "Al", "Sb", "Al", "Sb", "Al", "Sb", "Al", "Sb", "Mg", "Se", "Mg", "Se", "Mg", "Te", "Mg", "Te", "Mg", "Te", "Mg", "Te", "Mg", "Te", "Mg", "Te", "Mg", "Te", "Mg", "Se", "Mg", "Te", "Mg", "Se", "Mg", "Se", "Mg", "Te", "Mg", "Te", "Mg", "Te", "Mg", "Se", "Mg", "Se", "Mg", "Te", "Mg", "Te", "Mg", "Te", "Mg", "Te", "Mg", "Te", "Mg", "Te", "Mg", "Te", "Mg", "Se", "Mg", "Te", "Mg", "Se", "Mg", "Se", "Mg", "Te", "Mg", "Te", "Mg", "Te"], "positions_A": [[8.864, 12.649, 1.199], [0.005, 1.878, 3.354], [2.24, 3.362, 3.385], [2.225, 4.815, 1.159], [8.85, 12.679, 5.557], [8.785, 1.794, 7.798], [2.238, 3.335, 7.797], [2.22, 4.968, 5.512], [8.859, 6.268, 1.284], [8.796, 7.923, 3.382], [2.233, 9.522, 3.37], [2.221, 11.022, 1.014], [8.855, 6.424, 5.587], [0.001, 7.963, 7.787], [2.233, 9.488, 7.799], [2.306, 11.121, 5.681], [4.456, 0.075, 1.292], [4.438, 1.804, 3.496], [6.644, 3.345, 3.395], [6.658, 4.759, 1.127], [4.473, 12.685, 5.599], [4.541, 1.727, 7.726], [6.646, 3.347, 7.808], [6.661, 4.875, 5.609], [4.464, 6.271, 1.207], [4.527, 7.894, 3.331], [6.647, 9.503, 3.39], [6.662, 10.955, 1.178], [4.466, 6.424, 5.568], [4.44, 7.939, 7.795], [6.648, 9.48, 7.801], [6.574, 11.017, 5.595], [8.849, 12.696, 10.046], [0.001, 1.851, 12.277], [2.235, 3.335, 12.264], [2.227, 4.937, 10.113], [8.846, 12.733, 14.539], [8.777, 1.728, 16.874], [2.236, 3.223, 16.593], [2.221, 4.959, 14.387], [8.855, 6.41, 9.998], [8.788, 7.909, 12.211], [2.231, 9.498, 12.288], [2.219, 11.046, 9.954], [8.849, 6.417, 14.407], [0.006, 7.924, 16.587], [2.237, 9.414, 16.572], [2.309, 11.166, 14.562], [4.47, 0.136, 10.028], [4.442, 1.785, 12.313], [6.649, 3.333, 12.286], [6.651, 4.846, 10.038], [4.48, 12.737, 14.459], [4.559, 1.662, 16.664], [6.653, 3.291, 16.713], [6.666, 4.849, 14.519], [4.464, 6.409, 10.013], [4.535, 7.885, 12.236], [6.649, 9.494, 12.25], [6.658, 10.954, 10.031], [4.476, 6.412, 14.458], [4.437, 7.881, 16.68], [6.646, 9.389, 16.522], [6.576, 11.058, 14.425], [8.86, -0.003, 19.031], [8.857, 1.569, 21.088], [2.106, 3.047, 20.899], [2.227, 4.696, 18.894], [0.003, 0.03, 23.169], [8.856, 1.558, 25.509], [2.226, 3.171, 25.595], [2.232, 4.582, 23.21], [8.88, 6.062, 18.693], [8.852, 7.615, 21.001], [2.338, 9.078, 21.046], [2.204, 10.829, 18.86], [8.761, 6.032, 23.246], [8.864, 7.611, 25.506], [2.216, 9.254, 25.452], [2.205, 10.863, 23.186], [4.451, -0.082, 18.797], [4.459, 1.562, 21.014], [6.766, 3.125, 21.005], [6.648, 4.632, 18.82], [4.436, -0.055, 23.256], [4.466, 1.562, 25.501], [6.654, 3.261, 25.471], [6.649, 4.562, 23.195], [4.438, 6.124, 18.887], [4.466, 7.6, 21.046], [6.539, 9.131, 21.011], [6.672, 10.816, 18.797], [4.559, 6.102, 23.148], [4.458, 7.602, 25.504], [6.665, 9.284, 25.462], [6.675, 10.875, 23.18], [8.868, -0.007, 27.814], [8.858, 1.56, 29.873], [2.113, 3.03, 29.785], [2.227, 4.609, 27.738], [-0.0, -0.024, 31.938], [8.845, 1.553, 34.24], [2.213, 3.161, 34.438], [2.231, 4.601, 32.065], [8.875, 5.957, 27.732], [8.866, 7.632, 29.937], [2.347, 9.111, 29.883], [2.204, 10.856, 27.717], [8.767, 6.048, 32.198], [8.861, 7.646, 34.502], [2.219, 9.31, 34.375], [2.206, 10.832, 32.055], [4.449, -0.089, 27.712], [4.465, 1.555, 29.928], [6.768, 3.123, 29.874], [6.657, 4.592, 27.721], [4.44, -0.103, 32.154], [4.47, 1.565, 34.37], [6.658, 3.267, 34.27], [6.655, 4.597, 32.029], [4.453, 6.017, 27.822], [4.461, 7.598, 29.897], [6.538, 9.142, 29.895], [6.675, 10.857, 27.73], [4.557, 6.112, 32.021], [4.464, 7.644, 34.402], [6.664, 9.361, 34.454], [6.676, 10.832, 32.097]]}, "run_times": ["r²SCAN+rVV10 relaxation of a strained layer in VASP, 2 runs (32 atoms): 1,459 to 2,905 s each on 16 vCPUs (AMD EPYC).", "r²SCAN and HSE06 levels of a strained layer in VASP, 2 runs (32 atoms): 1,228 to 1,535 s each on 16 vCPUs (AMD EPYC).", "r²SCAN levels of a strained layer, without and with spin–orbit coupling, in VASP, 2 runs (32 atoms): 678 to 822 s each on 16 vCPUs (AMD EPYC).", "r²SCAN relaxation of the superlattice in VASP (128 atoms): 1,961 s on 60 vCPUs (Intel Xeon)."]}